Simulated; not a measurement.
{"formula": "Hf2Fe2Ir2GaAl", "space_group": "P-4m2", "property": "electric field gradients and quadrupole couplings", "method": {"name": "r²SCAN", "program": "dft", "known_error": "These runs use's own PAW data, which differ from the ground state's."}, "notes": ["The gradients are for atoms at rest. Vzz is the tensor's principal value of largest size. A coupling is the size of eQVzz/h, for the isotope's tabulated quadrupole moment Q (Stone, IAEA, INDC(NDS)-0833, 2021). A site's number counts its element's sites in the structure's order.", "Spin–orbit coupling is left out, which can move the gradients at and beside Hf and Ir. In our tests it moved some heavy elements' by next to nothing, and Bi's in Bi₂Se₃ by over half.", "The remaining notes are on the crystal's structure and ground state.", "r²SCAN puts the magnetic metals Cr, Fe and Co too low in energy beside many of their compounds, so one that has been made can seem unstable, most of all where that element is among its competing phases.", "In an intermetallic compound, boride, carbide or silicide of a transition metal, the gap in r²SCAN can be too wide as well as too narrow."], "caution": "Some of these results are doubtful; see the notes after them.", "structure": {"cell": {"a": 4.347, "c": 6.148}, "sites": [["Hf", "1a", 0, 0, 0], ["Hf", "1c", 0.5, 0.5, 0.5], ["Fe", "2g", 0, 0.5, 0.2509], ["Ir", "2g", 0, 0.5, 0.7474], ["Ga", "1b", 0.5, 0.5, 0], ["Al", "1d", 0, 0, 0.5]], "relaxed_in": "r²SCAN", "starting_structure": "a calculated one from the Open Quantum Materials Database"}, "values": {"sites": {"Hf1": {"Vzz_1e21_V_per_m2": -5.05, "asymmetry": 0.0, "isotope": "177Hf", "quadrupole_coupling_size_MHz": 412, "highest_NQR_line_MHz": 88.2}, "Hf2": {"Vzz_1e21_V_per_m2": 5.07, "asymmetry": 0.0, "isotope": "177Hf", "quadrupole_coupling_size_MHz": 413, "highest_NQR_line_MHz": 88.5}, "Fe": {"Vzz_1e21_V_per_m2": 0.091, "asymmetry": 0.92}, "Ir": {"Vzz_1e21_V_per_m2": -1.74, "asymmetry": 0.89, "Vzz_axis": "at right angles to c", "isotope": "191Ir", "quadrupole_coupling_size_MHz": 34.3, "highest_NQR_line_MHz": 19.2}, "Ga": {"Vzz_1e21_V_per_m2": 0.109, "asymmetry": 0.0, "isotope": "69Ga", "quadrupole_coupling_size_MHz": 0.45, "highest_NQR_line_MHz": 0.225}, "Al": {"Vzz_1e21_V_per_m2": -0.041, "asymmetry": 0.0, "isotope": "27Al", "quadrupole_coupling_size_MHz": 0.144, "highest_NQR_line_MHz": 0.043}}}, "ground_state": {"method": "r²SCAN", "program": "dft", "energy_above_hull_meV_per_atom": 103, "magnetic_order": "none"}, "notes_on_the_results": {"notes": ["By Löwdin's projections in the DFT code, Ir's d orbitals hold 8.01 electrons, and dxy + dx²−y² − (dxz + dyz)/2 − dz² is 0.00, with z along the axis of Vzz. These counts move charge from anions to cations, so they compare only between sites with like neighbours, and to about 0.03 electron. A positive imbalance makes Vzz more positive, but uneven p orbitals, which aren't counted, often outweigh it.", "The gradient at Ir is less sure than the known error says.", "Where the asymmetry is near 1, Vzz's sign and axis say little."]}, "run_times": {"this_property": ["r²SCAN single point with electric field gradients (8 atoms, 360 k-points): 39 s on 4 vCPUs (Intel Xeon).", "r²SCAN single point (8 atoms, 360 k-points): 32 s on 4 vCPUs (AMD EPYC).", "Together these used 4.7 vCPU-minutes."]}}